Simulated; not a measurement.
{"formula": "TiVMoRh", "space_group": "F-43m", "property": "orbital make-up of the electronic states", "method": {"name": "r²SCAN, with Löwdin's projections of the states", "program": "our DFT code", "known_error": "In our tests on 61 crystals, our DFT code and VASP agreed within 0.05 eV on a centre and 1 point on a share nine times in ten, but another choice of orbitals often changes a share by 10 to 60% of itself, and typically moves a centre by 0.1 eV, or by 0.3 for an early metal's d and 0.7 for a metal's p."}, "notes": ["Our DFT code projects the states on free atoms' orbitals, made orthogonal by Löwdin's method, and our own script averages over energy, so counts and shares are approximate.", "A shell's centre is the mean energy of the middle 80% of its filled states, over all its element's atoms, and its marks are the means around their 10% and 90% points. Its count includes its share of the bonds, so a formally empty shell has one too.", "Energies are from the Fermi level, and states are counted down to −12 eV, or −17 for Ti 3d, V 3d and Mo 4d. A shell may have gaps between its marks, so its centre is a mean and needn't be a level. Weight in a distant band can pull a mark far out, and the centre too.", "Densities of states are of both spins, and are converged to about 5%, except beside narrow peaks and in dips. Those at the Fermi level are averaged over about 0.1 eV, so beside a steep edge they take in its tail.", "The rest of the states lies in shells that aren't named, such as most elements' outer s, or in no orbital, as between the atoms. Most metals' empty p shells aren't projected on, so their neighbours' counts and shares take in part of that weight."], "values": {"filled_shells": {"Ti 3d": {"electrons_per_atom": 2.8, "centre_eV": -2.5, "lower_mark_eV": -4.6, "upper_mark_eV": -1.0}, "V 3d": {"electrons_per_atom": 3.8, "centre_eV": -2.33, "lower_mark_eV": -4.4, "upper_mark_eV": -0.9}, "Mo 4d": {"electrons_per_atom": 5.6, "centre_eV": -2.32, "lower_mark_eV": -4.6, "upper_mark_eV": -1.0}, "Rh 4d": {"electrons_per_atom": 8.2, "centre_eV": -3.79, "lower_mark_eV": -4.8, "upper_mark_eV": -1.7}}, "states_at_the_fermi_level_per_eV_per_atom": 0.39, "mean_states_per_eV_per_atom_in_ranges_from_the_fermi_level": {"−1.5 to 0 eV": 0.76, "−0.3 to 0 eV": 0.21, "0 to 0.3 eV": 0.91, "0 to 1.5 eV": 1.27}, "shares_at_the_fermi_level_percent": {"V 3d": 40, "Ti 3d": 17, "Rh 4d": 17, "Mo 4d": 12, "the rest": 13}, "states_at_the_fermi_level_per_eV_per_atom_of_its_element": {"Ti 3d": 0.27, "V 3d": 0.63, "Mo 4d": 0.19, "Rh 4d": 0.27}}, "structure": {"cell": {"a": 6.126}, "sites": [["Ti", "4a", 0, 0, 0], ["V", "4b", 0.5, 0.5, 0.5], ["Mo", "4c", 0.25, 0.25, 0.25], ["Rh", "4d", 0.75, 0.75, 0.75]], "relaxed_in": "r²SCAN", "starting_structure": "a calculated one from the Alexandria database"}, "ground_state": {"method": "r²SCAN", "program": "our DFT code", "energy_above_hull_meV_per_atom": 52, "magnetic_order": "none"}, "notes_on_the_results": {"notes": ["Within 1.5 eV of the Fermi level the density of states, per eV and atom and averaged over about 0.1 eV, is highest (2.10) at +0.50 eV. It stays above half of that from +0.28 to +1.23 eV. Within 1.5 eV of the Fermi level it is lowest (0.18) at −0.20 eV."]}, "run_times": {"this_property": ["Our DFT code, r²SCAN single point with density of states (4 atoms, 10×10×10 k-mesh, 19×19×19 k-mesh for the density of states): 14 s on 4 vCPUs (AMD EPYC)."]}}